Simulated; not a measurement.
{"formula": "Ta0.722Nb0.278Ge2", "space_group": "P6_222", "property": "random alloy", "of": {"alloy": "Ta1-xNbxGe2", "x": 0.278}, "method": {"name": "r²SCAN on a special quasirandom cell of 54 atoms, at 0 K and without the entropy of mixing", "program": "The DFT code, and icet 4.0 for the arrangement", "known_error": "We have no test on such alloys, and in our tests on eight alloys of two metals, the mixing energy missed the measured or fitted one by 17 meV per atom on average, and by 48 in Cu–Au."}, "notes": ["Neither end member was found to have moments, and the cell was calculated without spin.", "The distances are means over each shared site's 10 nearest atoms.", "The formation energy is relative to bcc Nb, bcc Ta and diamond Ge."], "structure": {"cell": {"a": 4.972, "c": 6.753}, "sites": [[{"Ta": 0.722, "Nb": 0.278}, "3c", 0.5, 0, 0], ["Ge", "6i", 0.1634, 0.3268, 0]], "relaxed_in": "r²SCAN", "starting_structure": "one between the relaxed TaGe2 and NbGe2, both begun in the structure of TaGe2, which is a measured one from the Crystallography Open Database"}, "values": {"mixing_energy_meV_per_atom": -0.6, "interaction_parameter_eV_per_shared_site": -0.01, "formation_energy_eV_per_atom": -0.234, "density_g_per_cm3": 10.4, "volume_Å3_per_atom": 16.06, "volume_above_vegards_law_percent": 0.0, "mean_nearest_neighbour_distances_Å": {"Ta–Ge": 2.79, "Nb–Ge": 2.79}}, "ground_state": {"method": "r²SCAN", "program": "dft", "energy_above_hull_meV_per_atom": 18}, "notes_on_the_results": {"notes": ["Among measured and predicted phases the hull is of Ta5Ge3 (I4/mcm), Ge and NbGe2 (P6_222), and lies 19 meV per atom below the end members in this structure, from which the mixing energy is taken.", "The mixing energy takes the end members on the cell's own k-points, and would be 0.0 meV per atom with them on their usual meshes. In our tests on small cells of metals, the k-points left errors of up to 4 meV per atom in the mixing energy.", "The structure is the supercell's average, in TaGe2's symmetry, and the atoms lie up to 0.02 Å from its sites. A learned potential took the relaxation's first steps, and DFT finished it."]}, "run_times": {"this_property": ["r²SCAN single point, 12 runs: from 9 s (9 atoms, 288 k-points, light settings) to 74 s (18 atoms, 144 k-points, spin-polarised, light settings) on 4 vCPUs, summing to 6.1 min.", "r²SCAN relaxation, 2 runs (9 atoms): 14 s (800 k-points, 4 steps) and 21 s (384 k-points, 5 steps) on 4 vCPUs.", "r²SCAN single point with band energies (9 atoms, 384 k-points, bands at 146 k-points): 1.7 min on 4 vCPUs (AMD EPYC 7571).", "r²SCAN single point with density of states (9 atoms, 180 k-points, 1,440-point k-mesh for the density of states): 53 s on 4 vCPUs (AMD EPYC 7R43).", "r²SCAN+SOC single point with density of states (9 atoms, 180 k-points, 1,440-point k-mesh for the density of states): 2.2 min on 4 vCPUs (Intel Xeon Platinum 8375C).", "The learned potential PET-MAD, first guess at the structure, which DFT may not use (9 atoms): 11 s on 4 vCPUs (AMD EPYC).", "r²SCAN single point, 11 runs: from 8 s (9 atoms, 288 k-points, light settings) to 33 s (9 atoms, 294 k-points, spin-polarised, light settings) on 4 vCPUs (AMD EPYC), summing to 3.3 min.", "r²SCAN single point, 4 runs: from 12 s (18 atoms, 147 k-points, spin-polarised, light settings) to 2.5 min (54 atoms, 108 k-points) on 16 vCPUs (AMD EPYC), summing to 3.2 min.", "r²SCAN relaxation (9 atoms, 384 k-points, 5 steps): 19 s on 4 vCPUs (AMD EPYC).", "r²SCAN relaxation, 2 runs (4 steps): 12 s (9 atoms, 800 k-points) and 2.8 min (54 atoms, 60 k-points) on 16 vCPUs (AMD EPYC).", "r²SCAN single point with band energies (9 atoms, 384 k-points, bands at 146 k-points): 34 s on 4 vCPUs (AMD EPYC).", "The learned potential PET-MAD, relaxations of the shaken end members, with the choice of their supercell (54 atoms): 29 s on 4 vCPUs (AMD EPYC).", "icet and the learned potential PET-MAD, search for a special quasirandom structure, and its relaxation to start DFT from (54 atoms): 26 s on 4 vCPUs (Intel Xeon).", "Together these used 2.8 vCPU-hours.", "Of these, the runs added for a random alloy's supercell (methods run: r²SCAN, a learned potential) used 2.6 vCPU-hours.", "A calculation may also rest on runs that weren't added for it.", "Its runs, timed or not, include those on its pure end members."]}}